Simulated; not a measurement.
{"formula": "LiBiSnCl6", "space_group": "P-31c", "property": "Bader charges", "method": {"name": "r²SCAN+rVV10, with Bader's analysis of the density", "program": "our DFT code", "known_error": "In our tests on over 100 crystals, our DFT code's and VASP's mean charges of an element differed by 0.01 e in the median, and by about 0.3 e at most, in perchlorates, where our DFT code's match a calculation with all the electrons."}, "notes": ["A Bader charge is not an oxidation state: in a salt it's usually smaller, and in an alloy it also counts how the atoms share the space.", "Our own script averages the atoms' charges, and gives any maximum of the density on a bond between two like atoms of a non-metal or metalloid to those atoms.", "The values leave out spin–orbit coupling.", "The remaining notes are on the crystal's structure and ground state.", "Without spin–orbit coupling, the gap in r²SCAN+rVV10 of a compound of Pb, Bi or Po can be far wider than the real one, as it is in PbTe and Bi₂Te₃.", "With spin–orbit coupling a gap in r²SCAN+rVV10 is usually too narrow, so it needn't be nearer the real one than the gap without."], "structure": {"cell": {"a": 6.694, "c": 12.317}, "sites": [["Li", "2c", "1/3", "2/3", 0.25], ["Bi", "2d", "2/3", "1/3", 0.25], ["Sn", "2b", 0, 0, 0], ["Cl", "12i", 0.0176, 0.3603, 0.1284]], "relaxed_in": "r²SCAN+rVV10", "starting_structure": "a calculated one from the Alexandria database"}, "values": {"mean_charges_e": {"Li": 0.91, "Bi": 1.76, "Sn": 1.4, "Cl": -0.68}, "mean_basin_volumes_Å3": {"Li": 3.7, "Bi": 20.3, "Sn": 22.4, "Cl": 31.9}}, "ground_state": {"method": "r²SCAN+rVV10", "program": "our DFT code", "energy_above_hull_meV_per_atom": 27, "magnetic_order": "none"}, "run_times": {"this_property": ["Our DFT code, r²SCAN+rVV10 single point with Bader charges (18 atoms, 108 k-points): 11 s on 16 vCPUs (Intel Xeon)."]}}